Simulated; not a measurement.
{"formula": "CaMn2F10", "space_group": "C2", "property": "lattice thermal conductivity", "of": {"temperature_K": 300}, "method": {"name": "harmonic phonons by finite displacements in r²SCAN+U", "program": "Our DFT code for the forces and phonopy 4.13 for the interpolation, with our own scripts for the force constants and sums", "known_error": "In our tests of r²SCAN, 11 of 136 crystals with a measured structure had an imaginary mode, and in 7 crystals whose lowest mode was at 20i to 73i cm⁻¹, VASP's lay within 9 cm⁻¹ of it."}, "notes": ["Wavevectors q are in the reciprocal axes of the conventional cell.", "The remaining notes are on the crystal's structure and ground state.", "In our tests on five chlorides and bromides, the gap in r²SCAN with a U was up to 1.5 eV too narrow. We have tested no fluoride, whose gap may be several eV too narrow.", "r²SCAN+U can choose the wrong magnetic order, or give one to a crystal that really has none."], "caution": "The crystal's structure or ground state is in some doubt; see the notes after the results.", "values": {"conductivity_W_per_m_K": null}, "structure": {"cell": {"a": 8.849, "b": 6.466, "c": 7.251, "beta": 115.26}, "sites": [["Ca", "2a", 0, 0, 0], ["Mn", "4c", 0.0044, 0.462, 0.2548], ["F", "2a", 0, 0.3879, 0], ["F", "2b", 0, 0.5321, 0.5], ["F", "4c", 0.0241, 0.1902, 0.7284], ["F", "4c", 0.0261, 0.7312, 0.2094], ["F", "4c", 0.219, 0.4306, 0.3701], ["F", "4c", 0.2219, 0.4958, 0.8725]], "relaxed_in": "r²SCAN+U (U = 1.7 eV on Mn)", "starting_structure": "a calculated one from the Materials Project"}, "ground_state": {"method": "r²SCAN+U", "program": "our DFT code", "energy_above_hull_meV_per_atom": 52, "magnetic_order": "antiferromagnetic", "kind_of_order_is_decided_in_this_method": false}, "notes_on_the_results": {"notes": ["No conductivity was calculated, since the Boltzmann equation needs every phonon to be real.", "There are imaginary modes at 4 of the 6 wavevectors that were calculated. The lowest calculated mode is 52i cm⁻¹ at the zone-boundary point q = (1, 0, 0). It has 93% of its kinetic energy on F. F moves furthest. So the crystal would distort at 0 K, unless zero-point motion prevents it. Heat can make such a structure stable, which harmonic phonons can't show.", "The remaining notes are on the crystal's structure and ground state.", "The crystal lies 52 meV per atom above another structure of this formula, one built by analogy with a form of CaFe₂F₁₀, in space group Pban.", "The magnetic order is undecided, since the lowest states are too close to rank with confidence.", "The gap depends on the order: in r²SCAN+U and on the same k-points, another state, with a net moment of 6.0 μB per formula unit, has a gap that is 0.60 eV narrower."]}, "run_times": {"this_property": ["Our DFT code, r²SCAN+U single point, 182 runs (spin-polarised): from 13 s (13 atoms, 144 k-points) to 49 s (26 atoms, 72 k-points) on 16 vCPUs, summing to 95 min.", "Our DFT code, PBEsol+U single point (13 atoms, 60 k-points, spin-polarised): 19 s on 4 vCPUs (AMD EPYC).", "Our DFT code, PBEsol+U single point (13 atoms, 245 k-points, spin-polarised): 20 s on 16 vCPUs (AMD EPYC).", "Our DFT code, PBEsol+U relaxation (13 atoms, 60 k-points, spin-polarised, 6 steps): 14 s on 16 vCPUs (AMD EPYC).", "Our DFT code, PBEsol+U single point with band energies, 3 runs (13 atoms, 245 k-points, spin-polarised): from 21 s (bands at 15 k-points) to 34 s (bands at 185 k-points) on 16 vCPUs (AMD EPYC), summing to 84 s.", "Our DFT code, PBEsol+U DFPT permittivity and Born charges with their ground state (13 atoms, 75 k-points, further k-points of its own for the field's response, spin-polarised): 69 s on 16 vCPUs (AMD EPYC).", "phonopy, phonon spectrum and thermal properties from given force constants (13 atoms): 4 s on 4 vCPUs (AMD EPYC).", "phonopy, phonon density of states from given force constants (13 atoms): 2 s on 4 vCPUs (AMD EPYC).", "Together these used 26 vCPU-hours."]}}